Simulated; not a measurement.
{"series": "Wet etching of Si(OSiH₃)₂Cl–OSiH₃, with 3 further water molecules", "what_changes": "the etchant", "about": "These values are gathered from the members' own records, and the series may have further members that aren't given here. A pair of members is compared in the methods that have both. The methods disagree on it if two put it in opposite orders, each by more than any stated margin, and it's otherwise too close to tell if one is within that margin. Signs are counted likewise. A percentage is null where the mean size is within the margin. Agreement between methods doesn't show that they're right.", "quantities": [{"quantity": "the free-energy barrier at 25 °C, in kJ/mol, as the largest rise from the separate reactants, their complex or an intermediate", "methods_and_checks": ["Each cluster is a free molecule, whose name gives the bond that breaks after a dash, or as atoms 1 and 2 of its SMILES, and one step's rate isn't a film's etch rate. The functionals' values are def2-TZVPD single points by PySCF 2.15.1, in SMD water unless another continuum is named, on B3LYP-D4's structures, which a learned potential proposed, and with B3LYP-D4's vibrations. Any CCSD(T) is Psi4 1.11's DLPNO, with MP2's correction to the basis limit and ωB97M-V's solvation. The separate reactants are the cluster alone, and the etchant with its waters, each at 1 mol/L but for water, which is pure. Every method's barrier is along the path whose top is the lowest found by ωB97M-V, though it may start from a minimum beside that path, and every method's highest free energy is on that same path, which needn't be the lowest by the other methods. These calculations missed their check against measurements. ωB97M-V's barriers are 13 kJ/mol (17%) off on average for molecules in water, and order 49 of 53 clearly different pairs rightly, but its differences are about as far off as the measured ones are large. Against films' etch rates it's 27 kJ/mol (30%) off for Si, Ge and their compounds, and 44 (54%) too low for metals' oxides. It orders only 24 of 35 clear pairs of films rightly, and wrongly makes nitride faster than silica in dilute HF, and Ge slower than Si in H₂O₂.", {"for": ["OH⁻", "water, helped by H₃PO₄"], "about": "Water's own path also runs in such a bath, so a barrier above water's doesn't mean that this etchant slows the step."}, {"for": ["HF with H₃O⁺"], "about": "The etchant's parts start together, and the cost of bringing them together from a dilute bath is left out."}], "members": [{"member": "water", "note": "Associative.", "ωB97M-V": 67.0, "PBE0-D3(BJ)": 64.5, "r²SCAN-D4": 58.6, "LC-ωPBE-D3(BJ)": 64.5, "ωB97M-V in C-PCM": 74.5}, {"member": "OH⁻", "note": "Associative.", "ωB97M-V": 59.6, "PBE0-D3(BJ)": 66.0, "r²SCAN-D4": 58.3, "LC-ωPBE-D3(BJ)": 65.4, "ωB97M-V in C-PCM": 59.7}, {"member": "HF", "note": "Associative. Its record lists a doubt.", "ωB97M-V": 52.6, "PBE0-D3(BJ)": 59.7, "r²SCAN-D4": 53.7, "LC-ωPBE-D3(BJ)": 56.6, "ωB97M-V in C-PCM": 61.1}, {"member": "HF₂⁻", "note": "Associative.", "ωB97M-V": 54.2, "PBE0-D3(BJ)": 63.7, "r²SCAN-D4": 53.1, "LC-ωPBE-D3(BJ)": 63.3, "ωB97M-V in C-PCM": 62.8}, {"member": "HF with H₃O⁺", "note": "Associative. Its zero leaves out the coming together of HF and H₃O⁺ from a dilute bath, whose free energy is +21 kJ/mol by ωB97M-V at 1 mol/L, from three waters round each.", "ωB97M-V": 68.7, "PBE0-D3(BJ)": 76.9, "r²SCAN-D4": 72.5, "LC-ωPBE-D3(BJ)": 74.3, "ωB97M-V in C-PCM": 86.0}, {"member": "H₃PO₄", "note": "Associative.", "ωB97M-V": 79.3, "PBE0-D3(BJ)": 71.5, "r²SCAN-D4": 68.9, "LC-ωPBE-D3(BJ)": 72.9, "ωB97M-V in C-PCM": 83.4}, {"member": "water, helped by H₃PO₄", "note": "Associative. Its record lists a doubt.", "ωB97M-V": 70.5, "PBE0-D3(BJ)": 65.9, "r²SCAN-D4": 58.1, "LC-ωPBE-D3(BJ)": 65.3, "ωB97M-V in C-PCM": 68.8}], "agreement": {"margin": 4.0, "all methods": {"on_each_member's_sign": {"agree": 7, "disagree": 0}, "on_each_pair's_order": {"agree": 10, "disagree": 1, "too_close_to_tell": 10}}, "PBE0-D3(BJ) against ωB97M-V": {"on_each_member's_sign": {"agree": 7, "disagree": 0}, "on_each_pair's_order": {"agree": 11, "disagree": 1, "too_close_to_tell": 9}, "mean_difference": 2.33, "mean_absolute_difference_as_percent_of_the_mean_size": 10.2, "mean_absolute_difference_in_changes_between_members_as_percent_of_their_mean_size": 71.5}, "r²SCAN-D4 against ωB97M-V": {"on_each_member's_sign": {"agree": 7, "disagree": 0}, "on_each_pair's_order": {"agree": 14, "disagree": 0, "too_close_to_tell": 7}, "mean_difference": -4.1, "mean_absolute_difference_as_percent_of_the_mean_size": 8.5, "mean_absolute_difference_in_changes_between_members_as_percent_of_their_mean_size": 64.8}, "LC-ωPBE-D3(BJ) against ωB97M-V": {"on_each_member's_sign": {"agree": 7, "disagree": 0}, "on_each_pair's_order": {"agree": 11, "disagree": 0, "too_close_to_tell": 10}, "mean_difference": 1.49, "mean_absolute_difference_as_percent_of_the_mean_size": 8.5, "mean_absolute_difference_in_changes_between_members_as_percent_of_their_mean_size": 62.9}, "ωB97M-V in C-PCM against ωB97M-V": {"on_each_member's_sign": {"agree": 7, "disagree": 0}, "on_each_pair's_order": {"agree": 14, "disagree": 0, "too_close_to_tell": 7}, "mean_difference": 6.34, "mean_absolute_difference_as_percent_of_the_mean_size": 10.6, "mean_absolute_difference_in_changes_between_members_as_percent_of_their_mean_size": 64.4}}}, {"quantity": "the path's highest free energy above the separate reactants at 25 °C, in kJ/mol", "methods_and_checks": ["Each cluster is a free molecule, whose name gives the bond that breaks after a dash, or as atoms 1 and 2 of its SMILES, and one step's rate isn't a film's etch rate. The functionals' values are def2-TZVPD single points by PySCF 2.15.1, in SMD water unless another continuum is named, on B3LYP-D4's structures, which a learned potential proposed, and with B3LYP-D4's vibrations. Any CCSD(T) is Psi4 1.11's DLPNO, with MP2's correction to the basis limit and ωB97M-V's solvation. The separate reactants are the cluster alone, and the etchant with its waters, each at 1 mol/L but for water, which is pure. Every method's barrier is along the path whose top is the lowest found by ωB97M-V, though it may start from a minimum beside that path, and every method's highest free energy is on that same path, which needn't be the lowest by the other methods. These calculations missed their check against measurements. ωB97M-V's barriers are 13 kJ/mol (17%) off on average for molecules in water, and order 49 of 53 clearly different pairs rightly, but its differences are about as far off as the measured ones are large. Against films' etch rates it's 27 kJ/mol (30%) off for Si, Ge and their compounds, and 44 (54%) too low for metals' oxides. It orders only 24 of 35 clear pairs of films rightly, and wrongly makes nitride faster than silica in dilute HF, and Ge slower than Si in H₂O₂.", {"for": ["OH⁻", "water, helped by H₃PO₄"], "about": "Water's own path also runs in such a bath, so a barrier above water's doesn't mean that this etchant slows the step."}, {"for": ["HF with H₃O⁺"], "about": "The etchant's parts start together, and the cost of bringing them together from a dilute bath is left out."}], "members": [{"member": "water", "ωB97M-V": 67.0, "PBE0-D3(BJ)": 64.5, "r²SCAN-D4": 58.6, "LC-ωPBE-D3(BJ)": 64.5, "ωB97M-V in C-PCM": 74.5}, {"member": "OH⁻", "ωB97M-V": 59.6, "PBE0-D3(BJ)": 66.0, "r²SCAN-D4": 58.3, "LC-ωPBE-D3(BJ)": 65.4, "ωB97M-V in C-PCM": 59.7}, {"member": "HF", "ωB97M-V": 52.6, "PBE0-D3(BJ)": 59.7, "r²SCAN-D4": 53.7, "LC-ωPBE-D3(BJ)": 56.6, "ωB97M-V in C-PCM": 61.1}, {"member": "HF₂⁻", "ωB97M-V": 54.2, "PBE0-D3(BJ)": 63.7, "r²SCAN-D4": 53.1, "LC-ωPBE-D3(BJ)": 63.3, "ωB97M-V in C-PCM": 62.8}, {"member": "HF with H₃O⁺", "ωB97M-V": 68.7, "PBE0-D3(BJ)": 76.9, "r²SCAN-D4": 72.5, "LC-ωPBE-D3(BJ)": 74.3, "ωB97M-V in C-PCM": 86.0}, {"member": "H₃PO₄", "ωB97M-V": 79.3, "PBE0-D3(BJ)": 71.5, "r²SCAN-D4": 68.9, "LC-ωPBE-D3(BJ)": 72.9, "ωB97M-V in C-PCM": 83.4}, {"member": "water, helped by H₃PO₄", "ωB97M-V": 70.5, "PBE0-D3(BJ)": 65.9, "r²SCAN-D4": 58.1, "LC-ωPBE-D3(BJ)": 65.3, "ωB97M-V in C-PCM": 68.8}], "agreement": {"margin": 4.0, "all methods": {"on_each_member's_sign": {"agree": 7, "disagree": 0}, "on_each_pair's_order": {"agree": 10, "disagree": 1, "too_close_to_tell": 10}}, "PBE0-D3(BJ) against ωB97M-V": {"on_each_member's_sign": {"agree": 7, "disagree": 0}, "on_each_pair's_order": {"agree": 11, "disagree": 1, "too_close_to_tell": 9}, "mean_difference": 2.33, "mean_absolute_difference_as_percent_of_the_mean_size": 10.2, "mean_absolute_difference_in_changes_between_members_as_percent_of_their_mean_size": 71.5}, "r²SCAN-D4 against ωB97M-V": {"on_each_member's_sign": {"agree": 7, "disagree": 0}, "on_each_pair's_order": {"agree": 14, "disagree": 0, "too_close_to_tell": 7}, "mean_difference": -4.1, "mean_absolute_difference_as_percent_of_the_mean_size": 8.5, "mean_absolute_difference_in_changes_between_members_as_percent_of_their_mean_size": 64.8}, "LC-ωPBE-D3(BJ) against ωB97M-V": {"on_each_member's_sign": {"agree": 7, "disagree": 0}, "on_each_pair's_order": {"agree": 11, "disagree": 0, "too_close_to_tell": 10}, "mean_difference": 1.49, "mean_absolute_difference_as_percent_of_the_mean_size": 8.5, "mean_absolute_difference_in_changes_between_members_as_percent_of_their_mean_size": 62.9}, "ωB97M-V in C-PCM against ωB97M-V": {"on_each_member's_sign": {"agree": 7, "disagree": 0}, "on_each_pair's_order": {"agree": 14, "disagree": 0, "too_close_to_tell": 7}, "mean_difference": 6.34, "mean_absolute_difference_as_percent_of_the_mean_size": 10.6, "mean_absolute_difference_in_changes_between_members_as_percent_of_their_mean_size": 64.4}}}, {"quantity": "the free energy of the whole reaction with the neutral reagent, between separate molecules with no explicit water at 25 °C, in kJ/mol", "methods_and_checks": ["Each cluster is a free molecule, whose name gives the bond that breaks after a dash, or as atoms 1 and 2 of its SMILES, and one step's rate isn't a film's etch rate. The functionals' values are def2-TZVPD single points by PySCF 2.15.1, in SMD water unless another continuum is named, on B3LYP-D4's structures, which a learned potential proposed, and with B3LYP-D4's vibrations. Any CCSD(T) is Psi4 1.11's DLPNO, with MP2's correction to the basis limit and ωB97M-V's solvation. The separate reactants are the cluster alone, and the etchant with its waters, each at 1 mol/L but for water, which is pure.", "Against eight measured equilibria, ωB97M-V's net reactions are 28 kJ/mol (109%) too favourable for the four in which HF replaces a borate's OH, and 6 (47%) off on average for the rest.", {"for": ["HF"], "about": "Against the NBS tables (Wagman et al., J. Phys. Chem. Ref. Data 11, Suppl. 2, 1982), ωB97M-V in SMD hydrates a lone HF 14 kJ/mol (43%) too weakly, and a water 4 kJ/mol (16%) too strongly, which by itself makes the side with HF too high."}], "members": [{"member": "water", "ωB97M-V": 7.6, "PBE0-D3(BJ)": 8.4, "r²SCAN-D4": 6.4, "LC-ωPBE-D3(BJ)": 10.5, "CCSD(T)": 10.2, "ωB97M-V in C-PCM": 8.2}, {"member": "HF", "ωB97M-V": -19.7, "PBE0-D3(BJ)": -17.1, "r²SCAN-D4": -22.8, "LC-ωPBE-D3(BJ)": -15.2, "CCSD(T)": -18.3, "ωB97M-V in C-PCM": -16.5}, {"member": "H₃PO₄", "ωB97M-V": 20.8, "PBE0-D3(BJ)": 21.1, "r²SCAN-D4": 22.7, "LC-ωPBE-D3(BJ)": 18.7, "CCSD(T)": 22.6, "ωB97M-V in C-PCM": 25.7}], "agreement": {"margin": 4.0, "all methods": {"on_each_member's_sign": {"agree": 3, "disagree": 0}, "on_each_pair's_order": {"agree": 3, "disagree": 0}}, "PBE0-D3(BJ) against ωB97M-V": {"on_each_member's_sign": {"agree": 3, "disagree": 0}, "on_each_pair's_order": {"agree": 3, "disagree": 0}, "mean_difference": 1.23, "mean_absolute_difference_as_percent_of_the_mean_size": 7.7, "mean_absolute_difference_in_changes_between_members_as_percent_of_their_mean_size": 5.7}, "r²SCAN-D4 against ωB97M-V": {"on_each_member's_sign": {"agree": 3, "disagree": 0}, "on_each_pair's_order": {"agree": 3, "disagree": 0}, "mean_difference": -0.8, "mean_absolute_difference_as_percent_of_the_mean_size": 12.9, "mean_absolute_difference_in_changes_between_members_as_percent_of_their_mean_size": 12.3}, "LC-ωPBE-D3(BJ) against ωB97M-V": {"on_each_member's_sign": {"agree": 3, "disagree": 0}, "on_each_pair's_order": {"agree": 3, "disagree": 0}, "mean_difference": 1.77, "mean_absolute_difference_as_percent_of_the_mean_size": 19.8, "mean_absolute_difference_in_changes_between_members_as_percent_of_their_mean_size": 16.3}, "CCSD(T) against ωB97M-V": {"on_each_member's_sign": {"agree": 3, "disagree": 0}, "on_each_pair's_order": {"agree": 3, "disagree": 0}, "mean_difference": 1.93, "mean_absolute_difference_as_percent_of_the_mean_size": 12.1, "mean_absolute_difference_in_changes_between_members_as_percent_of_their_mean_size": 3.0}, "ωB97M-V in C-PCM against ωB97M-V": {"on_each_member's_sign": {"agree": 3, "disagree": 0}, "on_each_pair's_order": {"agree": 3, "disagree": 0}, "mean_difference": 2.9, "mean_absolute_difference_as_percent_of_the_mean_size": 18.1, "mean_absolute_difference_in_changes_between_members_as_percent_of_their_mean_size": 10.6}}}]}